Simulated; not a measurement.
{"formula": "GeO2", "space_group": "I4_1/amd", "property": "relaxed structure and formation energy", "method": {"name": "r²SCAN", "program": "dft", "known_error": "On oxides and halides in our tests, it missed measured formation enthalpies by 0.07 eV per atom and volumes by 1% on average. Its competing phases and elements may have used any of our builds. Put on one zero, their energies agreed within 0.13 meV per atom in nine of ten, but about one magnetic run in fifty ended in another state."}, "notes": ["A learned potential took the relaxation's first steps, and DFT finished it. No distortion of lower symmetry was looked for, except any that an order of spins or orbitals brings, so the crystal may be unstable against one.", "The hull is built from a list of measured and predicted phases of these elements, in the same method. Most of those were relaxed by a learned potential and then loosely by DFT, which in a few left the potential's cell as it was.", "The formation energy is relative to diamond Ge and O₂ molecules.", "The gap in r²SCAN is typically 20 to 30% too narrow, by our tests."], "values": {"formation_energy_eV_per_atom": -1.735, "energy_above_hull_meV_per_atom": 83, "cohesive_energy_eV_per_atom": 4.92, "band_gap_eV": 3.29, "gap_is_direct": false, "least_direct_gap_eV": 3.9, "density_g_per_cm3": 5.6, "volume_Å3_per_atom": 10.34, "magnetic_order": "none", "dimensions_of_bonding": 3, "is_polar": false, "nearest_neighbours_Å": {"Ge–O": 1.87}, "neighbours": {"Ge": "6 O (2 at 1.87 and 4 at 1.89 Å) [GeO₆ octahedron, angles 78 to 102°]", "O": "3 Ge (1 at 1.87 and 2 at 1.89 Å)"}, "shortest_distances_of_other_pairs_Å": {"Ge–Ge": 2.92}, "lowest_mixture_of_other_formulas": [{"formula": "Ge7O16", "space_group": "P-43m", "share_of_atoms": 0.697, "formation_energy_eV_per_atom": -1.255, "structure_is_from": "the Materials Project"}, {"formula": "Ge2O3", "space_group": "R-3", "share_of_atoms": 0.303, "formation_energy_eV_per_atom": -1.557, "structure_is_from": "OQMD"}], "energy_above_that_mixture_meV_per_atom": -389}, "measured": ["Measured on GeO2 (rutile, P42/mnm): band gap 4.68 eV (10 K, optical absorption).", "Measured on GeO2 (rutile, P42/mnm): band gap 4.68 eV.", "Measured on GeO2 (phase not stated): cohesive energy 5.01 eV per atom (heats of formation).", "Measured on GeO2 (tetragonal, P42/mnm): cohesive energy 4.9919 eV per atom (0 K).", "Measured on GeO2 (amorphous): density 3.63 g/cm³ (290 K).", "Measured on GeO2 (tetragonal, P42/mnm): density 6.24 g/cm³.", "Measured on GeO2 (phase not stated): density 4.228 g/cm³ (298 K).", "Measured on GeO2 (amorphous): formation enthalpy -128.3 kcal/mol (298 K, glass).", "Measured on GeO2 (phase not stated): formation enthalpy -580 kJ/mol (298 K).", "Measured on GeO2 (amorphous): optical gap 5.6 eV (absorption edge, fused glass).", "Measured on GeO2 (rutile, P42/mnm): optical gap 5.35 eV (direct-allowed transition).", "Measured on GeO2 (amorphous): optical gap 5.63 eV.", "Measured on GeO2 (P42/mnm): volume 9.21 Å³/atom (diffraction).", "Measured on GeO2 (P42/mnm): volume 9.26 Å³/atom (diffraction)."], "structure": {"origin_choice": 2, "cell": {"a": 3.705, "c": 9.034}, "sites": [["Ge", "4a", 0, 0.75, 0.125], ["O", "8e", 0, 0.25, 0.0821]], "relaxed_in": "r²SCAN", "before_relaxation": {"source": "a calculated one from the Alexandria database", "space_group": "I4_1/amd", "origin_choice": 2, "cell": {"a": 3.763, "c": 9.2}, "sites": [["Ge", "4a", 0, 0.75, 0.125], ["O", "8e", 0, 0.25, 0.0806]]}}, "notes_on_the_results": {"notes": ["Through its 6 O, Ge shares edges with 4 Ge, and corners with 4 Ge (Ge–O–Ge 156°).", "The crystal lies 83 meV per atom above another structure of this formula, one from the Materials Project in space group P4_2/mnm. That structure has a formation energy of −1.818 eV per atom and 9.3 Å³ per atom, and is listed with 6 atoms in its primitive cell. On its own mesh of k-points, that structure's gap is 2.5 eV in r²SCAN.", "No moments survive from a start with parallel spins.", "The band gap is indirect, from a point near k = (0.48, 0.48, 0.41) to Γ. The least direct gap lies at Γ. Here k is in the reciprocal axes of the conventional cell."]}, "run_times": {"relaxation_and_ground_state": ["The learned potential PET-MAD, first guess at the structure, which DFT may not use (6 atoms): 16 s on 4 vCPUs (AMD EPYC).", "r²SCAN single point, 2 runs (6 atoms): 7 s (147 k-points, spin-polarised) and 7 s (576 k-points) on 4 vCPUs (Intel Xeon).", "r²SCAN relaxation (6 atoms, 147 k-points, 6 steps): 11 s on 4 vCPUs (Intel Xeon).", "r²SCAN single point with band energies, 3 runs (6 atoms, 147 k-points): from 5 s (bands at 15 k-points) to 8 s (bands at 99 k-points) on 4 vCPUs (Intel Xeon), summing to 19 s.", "Together these used 4.0 vCPU-minutes."]}}